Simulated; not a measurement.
{"formula": "Zn2TeSe", "space_group": "Cm", "property": "point defect", "of": {"defect": "F on Te's site", "site": ["Te", "2a", 0.4301, 0, 0.8009]}, "method": {"name": "HSE06 supercell at one k-point, with the atoms held where r²SCAN+rVV10 left them after a search in PBEsol, and corrected for its size", "program": "VASP 6.6.1, with our DFT code for the band gap and the permittivities, and pydefect 0.10.1 for the correction", "known_error": "Twenty donors' levels were 0.13 eV from measured ones on average, but the eight deeper than 0.1 eV were 0.3 off and the worst 1.2."}, "notes": ["Charges from +1 to −1 were calculated, in a supercell of 48 atoms whose images lie 11.0 Å apart. There, at one mean-value k-point, away from Γ, VASP relaxed 13 defect structures with PBEsol, and then, with r²SCAN+rVV10, the best at each charge that the defect held. A relaxation stops, often at its first step in the second functional, once it is predicted to gain under 4 meV more in the first or 8 meV in the second, and that gain is counted. One that runs out of steps may have up to 50 meV left. The size correction (after Kumagai and Oba) uses a static permittivity of 9.9 to 10.1 by axis. Of two sites it is on the one that is lowest at a charge of +1, by 0.04 eV in PBEsol. Its other charges were started only there, and on another site its levels may differ.", "Only the nearest neighbours are listed, so longer bonds may be left out.", "The remaining notes are on the crystal's structure and ground state.", "The gap in r²SCAN+rVV10 is typically 20 to 30% too narrow, by our tests.", "With spin–orbit coupling a gap in r²SCAN+rVV10 is usually too narrow, so it needn't be nearer the real one than the gap without."], "caution": "Some of these results are doubtful; see the notes after them.", "structure": {"cell": {"a": 13.736, "b": 4.154, "c": 7.17, "beta": 100.22}, "sites": [["Zn", "2a", 0, 0, 0], ["Zn", "2a", 0.2363, 0, 0.7482], ["Zn", "2a", 0.4827, 0, 0.4668], ["Zn", "2a", 0.7463, 0, 0.2215], ["Te", "2a", 0.4301, 0, 0.8009], ["Te", "2a", 0.6761, 0, 0.54], ["Se", "2a", 0.1819, 0, 0.0543], ["Se", "2a", 0.9276, 0, 0.2906]], "relaxed_in": "r²SCAN+rVV10", "starting_structure": "a calculated one from the Alexandria database"}, "values": {"host_band_gap_eV": 2.1, "stable_charges": [1, -1], "transition_levels": [{"charges": "+1/-1", "above_valence_band_eV": 1.53, "below_conduction_band_eV": 0.57}]}, "ground_state": {"method": "r²SCAN+rVV10", "program": "our DFT code", "energy_above_hull_meV_per_atom": 18, "magnetic_order": "none"}, "notes_on_the_results": {"notes": ["VASP then ran HSE06 on three of the defect's structures and on the perfect cell, with the atoms held. Those are the states that were stable in r²SCAN or might become so, and the hybrid hasn't tested any other charge. The valence-band top is the perfect cell's highest level, moved by r²SCAN's step from its k-point to the true top, and the gap of 2.1 eV is HSE06's by our DFT code. These values leave out spin–orbit coupling, which narrows the ground state's gap by 0.17 eV.", "As the Fermi level rises through the gap, the defect's charge goes from +1 to −1. (+1/−1) lies 1.53 eV above the valence-band top and 0.57 eV below the conduction-band bottom. It takes more than one electron at once (negative U), and there the charge 0 lies 0.52 eV higher.", "Counting from the valence-band top, the study from r²SCAN+rVV10's energies, in the same gap, has (+1/−1) at 1.35 eV.", "At a charge of +1, it has 2 Zn at 2.00 Å, where Te had 4 Zn at 2.61 Å (of which 2 Zn are now 3.65 to 3.67 Å away), and lies 0.8 Å off the site. At a charge of −1, it has 2 Zn at 1.99 Å, where Te had 4 Zn at 2.61 Å (of which 2 Zn are now 2.85 to 3.21 Å away), and lies 1.1 Å off the site, and one Zn atom has moved 1.4 Å off its site.", "Another form of this crystal is 4 meV per atom lower, so this one may be unstable to a distortion that this supercell can't hold."]}, "run_times": {"this_property": ["Our DFT code, r²SCAN single point, 2 runs (8 atoms): 9 s (60 k-points) and 20 s (192 k-points) on 4 vCPUs (AMD EPYC).", "Our DFT code, r²SCAN single point with band energies, 4 runs (8 atoms): from 11 s (60 k-points, bands at 15 k-points) to 27 s (60 k-points, bands at 108 k-points) on 4 vCPUs (AMD EPYC), summing to 63 s.", "Our DFT code, HSE06 single point with band energies (8 atoms, 64 k-points, bands at 1 k-point): 72 s on 16 vCPUs (AMD EPYC).", "Our DFT code, r²SCAN DFPT Γ-point phonons, permittivity and Born charges with their ground state (8 atoms, 80 k-points, 480-point k-mesh for the density and further k-points of its own for the field's response): 2.2 min on 16 vCPUs (AMD EPYC).", "pydefect, finite-size charge corrections, 14 runs: 2 to 3 s each on 4 vCPUs, summing to 30 s.", "Its runs, timed or not, include those on the perfect crystal, and the semilocal search for the defect's structures."]}}